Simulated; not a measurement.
{"formula": "Cs3Ag2ScF9", "space_group": "P-3m1", "property": "Bader charges", "method": {"name": "r²SCAN, with Bader's analysis of the density", "program": "our DFT code", "known_error": "In our tests on over 100 crystals, our DFT code's and VASP's mean charges of an element differed by 0.01 e in the median, and by about 0.3 e at most, in perchlorates, where our DFT code's match a calculation with all the electrons."}, "notes": ["Sites are numbered by element in the order of the structure's list, and are given only where an element's atoms differ by 0.05 e or more.", "A Bader charge is not an oxidation state: in a salt it's usually smaller, and in an alloy it also counts how the atoms share the space.", "Our own script averages the atoms' charges, and gives any maximum of the density on a bond between two like atoms of a non-metal or metalloid to those atoms.", "Electrons between the atoms, as in an electride, count as an atom's unless the density has a maximum there.", "The remaining notes are on the crystal's structure and ground state.", "Without a U, r²SCAN can turn an insulating oxide or halide with moments into a metal.", "r²SCAN can give a metal moments that are too large, or that the real one lacks, and can choose the wrong order."], "caution": "The crystal's structure or ground state is in some doubt; see the notes after the results.", "values": {"mean_charges_e": {"Cs": 0.92, "Ag": 1.02, "Sc": 2.22, "F": -0.78}, "charges_of_unlike_sites_e": {"F1": -0.74, "F2": -0.8}, "mean_basin_volumes_Å3": {"Cs": 31.6, "Ag": 16.6, "Sc": 8.1, "F": 14.5}}, "structure": {"cell": {"a": 6.294, "c": 7.761}, "sites": [["Cs", "1a", 0, 0, 0], ["Cs", "2d", "1/3", "2/3", 0.3188], ["Ag", "2d", "1/3", "2/3", 0.8296], ["Sc", "1b", 0, 0, 0.5], ["F", "3e", 0.5, 0, 0], ["F", "6i", 0.1525, 0.8475, 0.6493]], "relaxed_in": "r²SCAN", "starting_structure": "a calculated one from the Alexandria database"}, "ground_state": {"method": "r²SCAN", "program": "our DFT code", "energy_above_hull_meV_per_atom": 16, "magnetic_order": "ferromagnetic", "kind_of_order_is_decided_in_this_method": false}, "notes_on_the_results": {"notes": ["The remaining notes are on the crystal's structure and ground state.", "The magnetic order is undecided, since the lowest states are too close to rank with confidence.", "The Ag ions lie on a symmetry axis and, by a rough count from the net moment, may have their d level partly filled. Uniform strains that split it led to no clearly lower state, but no run started from a Jahn–Teller distortion that alternates from ion to ion. So r²SCAN could have missed a gap that needs such a distortion, or an order of the orbitals or charges.", "The ground state's Fermi level lies about 0.2 eV below a gap of about 3.6 eV, with 1 hole between them for every 15 atoms."]}, "run_times": {"this_property": ["Our DFT code, r²SCAN single point with Bader charges (15 atoms, 486 k-points, spin-polarised): 42 s on 16 vCPUs (Intel Xeon)."]}}